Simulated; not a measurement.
{"formula": "FrHgAs", "space_group": "P6_3/mmc", "property": "band gap", "method": {"name": "HSE06, without phonons or spin–orbit coupling, but for the values that name the coupling", "program": "dft", "known_error": "In our tests HSE06 closed several narrow gaps, of up to 0.3 eV, and an optical one of 0.75 eV. A zero can also be false where the real crystal has a lower symmetry."}, "notes": ["The change that spin–orbit coupling makes to the gap is from HSE06 made self-consistent with it.", "A gap that the coupling opens usually lies between inverted bands.", "The remaining notes are on the crystal's structure and ground state.", "Nearly all the compounds of Fr from which the hull is built are copies of like elements' compounds, so a missing competing phase is likelier than usual.", "The ground state's two gaps alone don't show whether spin–orbit coupling has inverted the bands."], "caution": "The crystal's structure or ground state is in some doubt; see the notes after the results.", "values": {"band_gap_eV": 0.0, "band_gap_with_spin_orbit_eV": 0.22}, "structure": {"cell": {"a": 4.585, "c": 11.655}, "sites": [["Fr", "2a", 0, 0, 0], ["Hg", "2c", "1/3", "2/3", 0.25], ["As", "2d", "1/3", "2/3", 0.75]], "relaxed_in": "r²SCAN+rVV10", "starting_structure": "a guess, made by putting other elements into another crystal's structure, with its cell estimated from like compounds, by learned potentials and a fit to DFT's volumes"}, "ground_state": {"method": "r²SCAN+rVV10", "program": "dft", "energy_above_hull_meV_per_atom": 0, "band_gap_eV": 0.0, "band_gap_with_spin_orbit_eV": 0.11, "magnetic_order": "none"}, "notes_on_the_results": {"notes": ["The valence and conduction bands overlap, by at least 0.03 eV.", "The remaining notes are on the crystal's structure and ground state.", "The ground state's bands, in r²SCAN+rVV10, touch or overlap only slightly, and that functional can close a real gap."]}, "run_times": {"this_property": ["HSE06 single point with band energies (6 atoms, 108 k-points, bands at 3 k-points): 31 s on 32 vCPUs (Intel Xeon).", "HSE06+SOC single point with band energies, 2 runs (6 atoms, 108 k-points, bands at 3 k-points): 1.9 to 2.1 h each on 32 vCPUs (Intel Xeon).", "Together these used 128 vCPU-hours."]}}